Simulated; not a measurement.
{"formula": "Ti4Cu2N", "space_group": "Fd-3m", "property": "Bader charges", "method": {"name": "r²SCAN, with Bader's analysis of the density", "program": "our DFT code", "known_error": "In our tests on over 100 crystals, our DFT code's and VASP's mean charges of an element differed by 0.01 e in the median, and by about 0.3 e at most, in perchlorates, where our DFT code's match a calculation with all the electrons."}, "notes": ["Sites are numbered by element in the order of the structure's list, and are given only where an element's atoms differ by 0.05 e or more.", "A Bader charge is not an oxidation state: in a salt it's usually smaller, and in an alloy it also counts how the atoms share the space.", "Our own script averages the atoms' charges, and gives any maximum of the density on a bond between two like atoms of a non-metal or metalloid to those atoms.", "Electrons between the atoms, as in an electride, count as an atom's unless the density has a maximum there.", "The remaining notes are on the crystal's structure and ground state.", "r²SCAN can give a metal moments that are too large, or that the real one lacks, and can choose the wrong order."], "structure": {"origin_choice": 2, "cell": {"a": 11.4}, "sites": [["Ti", "16c", 0, 0, 0], ["Ti", "48f", 0.4437, 0.125, 0.125], ["Cu", "32e", 0.2083, 0.2083, 0.2083], ["N", "16d", 0.5, 0.5, 0.5]], "relaxed_in": "r²SCAN", "starting_structure": "a calculated one from the Alexandria database"}, "values": {"mean_charges_e": {"Ti": 1.21, "Cu": -1.46, "N": -1.91}, "charges_of_unlike_sites_e": {"Ti1": 1.07, "Ti2": 1.25}, "mean_basin_volumes_Å3": {"Ti": 11.2, "Cu": 18.1, "N": 11.8}}, "ground_state": {"method": "r²SCAN", "program": "our DFT code", "energy_above_hull_meV_per_atom": 0, "magnetic_order": "ferromagnetic"}, "run_times": {"this_property": ["Our DFT code, r²SCAN single point with Bader charges (28 atoms, 6×6×6 k-mesh, spin-polarised): 62 s on 16 vCPUs (Intel Xeon)."]}}